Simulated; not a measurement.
{"formula": "Ca2RhAuN", "space_group": "P4/mmm", "property": "plasma frequency and Fermi velocity", "method": {"name": "r²SCAN", "program": "The DFT code and BoltzTraP2 26.3.1", "known_error": "In our tests on 28 metals, its plasma frequencies missed the measured ones by 13% in the median and were mostly too high, most of all in the magnets Fe and FeSn, at 1.7 and 2.6 times the measured."}, "notes": ["BoltzTraP2 interpolated the bands from 495 irreducible k-points. The sums over the Fermi surface are at 300 K, without spin–orbit coupling. The plasma frequency is Drude's, unscreened. All electrons are taken to have one mean free path λ, which isn't calculated. Correlations that make electrons heavier are left out."], "structure": {"cell": {"a": 5.003, "c": 3.776}, "sites": [["Ca", "2e", 0, 0.5, 0.5], ["Rh", "1a", 0, 0, 0], ["Au", "1c", 0.5, 0.5, 0], ["N", "1b", 0, 0, 0.5]], "relaxed_in": "r²SCAN", "starting_structure": "a calculated one from the Open Quantum Materials Database"}, "values": {"plasma_frequency_eV": 4.96, "rms_fermi_velocity_1e5_m_per_s": 7.16, "resistivity_times_mean_free_path_1e-16_ohm_m2": 15.0, "lowest_plasma_frequency_eV": 2.87, "highest_plasma_frequency_eV": 7.57, "resistivity_times_mean_free_path_along_best_axis_1e-16_ohm_m2": 6.68, "resistivity_times_mean_free_path_along_worst_axis_1e-16_ohm_m2": 39.4}, "ground_state": {"method": "r²SCAN", "program": "dft", "energy_above_hull_meV_per_atom": 0, "magnetic_order": "none"}, "notes_on_the_results": {"notes": ["The plasma frequency is 2.87 eV in the ab plane and 7.57 along c, with a root mean square of 4.96. On their own k-mesh, these sums have 0.35 states per eV and atom at the Fermi level.", "The resistivity times λ is 39.4 × 10⁻¹⁶ Ω m² in the ab plane and 6.68 along c, with a harmonic mean of 15.0."]}, "run_times": {"this_property": ["r²SCAN single point with band energies, 4 runs (5 atoms, 448 k-points): from 11 s (bands at 90 k-points) to 20 s (bands at 320 k-points) on 4 vCPUs (AMD EPYC), summing to 58 s.", "r²SCAN single point with band energies (5 atoms, 448 k-points, bands at 495 k-points): 10 s on 16 vCPUs (AMD EPYC).", "BoltzTraP2, band interpolation and Boltzmann transport, 3 runs (5 atoms, 5 bands): from 7 s (90 irreducible k-points) to 9 s (495 irreducible k-points) on 4 vCPUs (AMD EPYC), summing to 23 s.", "Together these used 8.1 vCPU-minutes."]}}